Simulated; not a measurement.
{"film": "amorphous In–Ga–Zn oxide (In:Ga:Zn = 2:1:2)", "defect": "one H in an oxygen vacancy", "method": "Plane-wave PAW DFT in VASP 6.6.1, with the potentials In_d, Ga_d_GW, Zn, O and H, at 450 eV, in a periodic amorphous cell of about 72 metal atoms, made self-consistent at the one k-point (¼, ¼, ¼). Each run begins with a rough one in PBEsol, which in a charged cell gives a BRMIX warning, as it starts from neutral atoms. Every run is a single point at a structure that r²SCAN relaxed in our DFT code, in a cell that a learned potential had quenched. A defect's structure is a minimum from a search about one site. It needn't be the lowest there, nor its charge the stable one. The cell has one defect for about 100 O, and a uniform background cancels any charge. Its O are matched to the perfect film's by the least movement, which also names any vacant site, and a distance from the defect is from the nearest of that site and its H. r²SCAN and LAK are meta-GGAs, and HSE06 is a screened hybrid. A hyperfine coupling, as ESR or ENDOR sees it, is between the cell's one unpaired electron and a nucleus, with the atoms at rest, scalar relativity and no spin–orbit coupling. It has an isotropic (Fermi contact) part and a dipolar one, and its principal values include both. The core's polarisation is included for O, and left out for the metals. The nuclear g-factors are 5.586 for ¹H, −0.758 for ¹⁷O, 1.231 for ¹¹⁵In, 1.344 for ⁶⁹Ga and 0.350 for ⁶⁷Zn, from PySCF's table. An atom's spin is that within its own sphere, so the atoms' spins add up to less than one, and H's small sphere holds only about 37% of a neutral H atom's. The spread is the share of the atoms over which the spin lies, by the participation ratio of their spins' sizes. The pattern's standard deviation is that in field of all the ESR lines together, resolved splittings included, from the couplings of all the cell's In, Ga and H, taken as those isotopes, over all directions, at a g of 2 and in a much greater field. It isn't one line's width, and where one nucleus gives most of it, ESR may see separate lines. In, Ga and Zn count as bonded to O within 2.65, 2.35 and 2.5 Å, and to H within 2.45, 2.2 and 2.25, and H to O within 1.3.", "film's_making": "The film is modelled by 7 cubic, periodic and stoichiometric cells of 161 atoms, with no surface and no hydrogen of their own. A learned potential cooled each from a melt, at 10 K/ps from 1,900 to 700 K, at no pressure. 1 more of this film's cells was dropped for beginning to crystallise. r²SCAN relaxed the cells to zero pressure, though a cube keeps a shear stress of about 1 GPa, and aged them: it put a vacancy (neutral, and +2) or a proton at each O, or a hydride beside each metal atom, relaxed, undid that and relaxed again, and kept any form that was over 0.04 eV lower with no O–O or metal–metal bond. A wider search can still find lower ones. A sputtered or ALD film isn't made so, and its structure may differ.", "known_errors": "Such a form is almost never the stable one, and many sites have none. Of about 2,100, 99% lay over the mean of the two neighbouring charges in HSE06, and a neutral H atom by 1.7 to 3.2 eV. In eight small radicals in r²SCAN, each element's largest principal values were on average within 3% of those of PySCF with all electrons. In another, whose spin lies in a p orbital of O, r²SCAN's isotropic part there was 50% too large, and HSE06's 4%. At a Zn with spin in its d shell, the core's term that is left out can exceed the isotropic coupling. In six defects' cells in r²SCAN, four k-points moved the largest isotropic coupling by at most 3%, though in three the gap closed, so a larger cell, which wasn't tried, might not hold the electron so. LAK's and HSE06's values are at r²SCAN's structure, and would differ at their own. No second code has repeated a film.", "lab_check": "Against the largest principal values at ten nuclei, of interstitial Zn in ZnSe, H in CaF₂, muonium in MgO and the radicals ZnH, GaO and InO, HSE06's median miss was 5%, with eight within 30%, which passes our bars of 15% and three quarters. r²SCAN's was 5%, and LAK's 6%. But the only Ga and In among them, in GaO and InO, were 46 and 68% too small in HSE06, 30 and 44% in r²SCAN, and 10 and 12% in LAK. We found no measured coupling of a vacancy, or in a film.", "series": "Hyperfine couplings: single H atoms in oxygen vacancies in amorphous In–Ga–Zn oxide (In:Ga:Zn = 2:1:2)", "cell": {"name": "cell 2, site 106", "atoms_with_no_defect": "In28 Ga14 Zn28 O91", "side_Å": 12.71, "film's_density_g/cm³": 6.03}, "charge": "0", "hydrogen_is": "H on metal", "metals_about_the_vacant_site_in_the_perfect_film": "Ga2Zn", "atoms_within_4_Å_of_the_defect_or_described_below,_by_their_numbers_in_this_cell,_xyz_in_Å": "the vacant site: 0.08 0.09 0.16; H 160: 0.00 0.00 0.00; Ga 30: 1.10 -0.93 -0.71; Zn 47: -1.73 -0.27 0.61; Ga 38: 1.56 1.19 1.46; O 91: -2.31 0.04 -1.30; O 101: -1.93 1.62 1.07; O 114: 1.82 -1.88 0.75; O 143: 2.26 0.14 -1.71; O 115: 0.41 -2.39 -1.56; Zn 62: 0.54 -1.69 2.49; O 134: -1.52 -1.24 2.30; O 152: 1.16 0.18 2.98; O 78: -0.14 2.72 -1.46; O 126: 0.79 2.84 1.57; In 10: -2.31 2.25 -0.83; In 12: 1.01 1.60 -2.89; Zn 58: -1.73 -0.36 -3.18; O 116: -2.41 -2.79 -0.16; O 73: 0.12 -0.17 -3.69; Zn 48: 0.86 3.70 -0.19; In 20: 1.06 -3.82 0.11; In 18: 1.06 4.64 2.65; In 25: 4.14 3.24 1.16; In 8: 3.58 3.29 5.77; O 158: 3.37 1.49 2.16", "about_this_form": ["In r²SCAN this form's highest filled level lies over the conduction edge or within 0.3 eV of it, so in a larger cell the band may take its electrons."], "electrons": "one more than O²⁻, OH⁻, H⁻ and H₂ need", "spin's_spread": {"r²SCAN": 0.033, "LAK": 0.03, "HSE06": 0.027}, "atom_with_the_most_spin_in_its_sphere": {"r²SCAN": "Ga 38", "LAK": "Ga 38", "HSE06": "Ga 38"}, "nuclei,_which_are_any_H_and_the_atoms_with_the_most_spin_or_contact_density": [{"nucleus": "¹H of atom 160", "neighbours_(and_how_many_O_each_metal_has)": "Ga at 1.61 Å (3 O), Zn at 1.86 Å (3 O); nearest O at 2.65 and 2.72 Å", "spin_in_s,_p_and_d": {"r²SCAN": "0.019 0.001 0.000", "LAK": "0.018 0.001 0.000", "HSE06": "0.018 0.001 0.000"}, "isotropic_coupling_MHz": {"r²SCAN": 76.2, "LAK": 73.8, "HSE06": 71.0}, "principal_values_MHz": {"r²SCAN": [71.0, 72.6, 85.0], "LAK": [68.3, 69.6, 83.6], "HSE06": [65.2, 66.8, 81.0]}}, {"nucleus": "⁶⁹Ga of atom 38", "neighbours": "O at 1.83, 1.86 and 1.96 Å; nearest metal Ga at 2.72 Å", "from_the_defect_Å": 2.26, "in_the_perfect_film": "O at 1.83, 1.85, 1.87 and 1.88 Å; nearest metal Zn at 3.07 Å", "moved_from_there_Å": 1.34, "spin_in_s,_p_and_d": {"r²SCAN": "0.148 0.115 -0.001", "LAK": "0.163 0.122 -0.003", "HSE06": "0.159 0.120 0.003"}, "isotropic_coupling_MHz": {"r²SCAN": 2911, "LAK": 3253, "HSE06": 3103}, "principal_values_MHz": {"r²SCAN": [2841, 2842, 3048], "LAK": [3174, 3175, 3409], "HSE06": [3028, 3029, 3252]}}, {"nucleus": "¹⁷O of atom 158", "neighbours_(and_how_many_O_each_metal_has)": "Ga at 1.96 Å (3 O), Ga at 2.06 Å (5 O), In at 2.16 Å (5 O), Zn at 2.16 Å (5 O)", "from_the_defect_Å": 4.1, "in_the_perfect_film": "Ga at 1.89 Å (5 O), Zn at 1.96 Å (5 O), In at 2.10 Å (5 O)", "moved_from_there_Å": 0.25, "spin_in_s,_p_and_d": {"r²SCAN": "0.008 0.043 0.000", "LAK": "0.008 0.050 0.000", "HSE06": "0.009 0.044 0.000"}, "isotropic_coupling_MHz": {"r²SCAN": -73.2, "LAK": -72.4, "HSE06": -77.8}, "principal_values_MHz": {"r²SCAN": [-63.8, -64.4, -91.5], "LAK": [-62.9, -62.9, -91.6], "HSE06": [-67.5, -68.5, -97.2]}}, {"nucleus": "¹⁷O of atom 126", "neighbours_(and_how_many_O_each_metal_has)": "Ga at 1.83 Å (3 O), Zn at 1.96 Å (4 O), In at 2.12 Å (5 O)", "from_the_defect_Å": 3.17, "in_the_perfect_film": "Ga at 1.83 Å (4 O), Zn at 1.96 Å (4 O), In at 2.14 Å (6 O)", "moved_from_there_Å": 0.52, "spin_in_s,_p_and_d": {"r²SCAN": "0.007 0.041 0.000", "LAK": "0.007 0.047 0.000", "HSE06": "0.008 0.042 0.000"}, "isotropic_coupling_MHz": {"r²SCAN": -64.5, "LAK": -65.6, "HSE06": -68.6}, "principal_values_MHz": {"r²SCAN": [-55.2, -56.1, -82.2], "LAK": [-56.1, -56.8, -83.7], "HSE06": [-58.7, -59.8, -87.4]}}, {"nucleus": "¹¹⁵In of atom 18", "neighbours": "O at 2.07, 2.11, 2.12, 2.16 and 2.18 Å; nearest metal Zn at 3.00 Å", "from_the_defect_Å": 5.28, "in_the_perfect_film": "O at 2.08, 2.14, 2.15, 2.16, 2.23 and 2.49 Å; nearest metal Zn at 3.01 Å", "moved_from_there_Å": 0.13, "spin_in_s,_p_and_d": {"r²SCAN": "0.007 0.003 0.001", "LAK": "0.007 0.003 0.001", "HSE06": "0.007 0.003 0.001"}, "isotropic_coupling_MHz": {"r²SCAN": 224, "LAK": 188, "HSE06": 201}, "principal_values_MHz": {"r²SCAN": [220, 221, 231], "LAK": [184, 184, 196], "HSE06": [196, 197, 209]}}, {"nucleus": "⁶⁹Ga of atom 30", "neighbours": "O at 1.83, 1.87 and 1.88 Å; H at 1.61 Å; nearest metal In at 3.01 Å", "from_the_defect_Å": 1.61, "in_the_perfect_film": "O at 1.82, 1.84, 1.85 and 1.86 Å; nearest metal In at 3.01 Å", "moved_from_there_Å": 0.2, "spin_in_s,_p_and_d": {"r²SCAN": "-0.001 0.005 0.007", "LAK": "-0.002 0.003 0.007", "HSE06": "-0.001 0.006 0.007"}, "isotropic_coupling_MHz": {"r²SCAN": -22.5, "LAK": -43.6, "HSE06": -28.7}, "principal_values_MHz": {"r²SCAN": [-9.2, -28.0, -30.3], "LAK": [-29.5, -50.0, -51.3], "HSE06": [-15.3, -33.8, -37.1]}}, {"nucleus": "¹¹⁵In of atom 25", "neighbours": "O at 2.06, 2.13, 2.16, 2.17 and 2.25 Å; nearest metal Zn at 3.05 Å", "from_the_defect_Å": 5.23, "in_the_perfect_film": "O at 2.10, 2.13, 2.15, 2.22 and 2.28 Å; nearest metal Zn at 3.02 Å", "moved_from_there_Å": 0.19, "spin_in_s,_p_and_d": {"r²SCAN": "0.006 0.000 0.000", "LAK": "0.005 0.000 0.000", "HSE06": "0.006 0.000 0.000"}, "isotropic_coupling_MHz": {"r²SCAN": 199, "LAK": 137, "HSE06": 171}, "principal_values_MHz": {"r²SCAN": [198, 198, 200], "LAK": [136, 136, 138], "HSE06": [170, 170, 172]}}, {"nucleus": "¹¹⁵In of atom 8", "neighbours": "O at 2.07, 2.08, 2.15, 2.20 and 2.21 Å; nearest metal Zn at 2.97 Å", "from_the_defect_Å": 7.35, "in_the_perfect_film": "O at 2.07, 2.09, 2.12, 2.21 and 2.26 Å; nearest metal Zn at 2.94 Å", "moved_from_there_Å": 0.07, "spin_in_s,_p_and_d": {"r²SCAN": "0.003 0.000 0.000", "LAK": "0.002 0.000 0.000", "HSE06": "0.002 0.000 0.000"}, "isotropic_coupling_MHz": {"r²SCAN": 91.7, "LAK": 62.1, "HSE06": 57.4}, "principal_values_MHz": {"r²SCAN": [91.3, 91.6, 92.3], "LAK": [61.7, 62.0, 62.6], "HSE06": [57.1, 57.3, 57.9]}}], "ESR_pattern's_standard_deviation_mT": {"whole": {"r²SCAN": 121.8, "LAK": 132.8, "HSE06": 127.6}, "without_the_nucleus_that_adds_most": {"r²SCAN": 36.2, "LAK": 27.1, "HSE06": 30.0}}, "run_times": ["r²SCAN single point with spin, and hyperfine couplings, in VASP (161 atoms): 2,129 s on 16 vCPUs (AMD EPYC).", "LAK single point with spin, and hyperfine couplings, in VASP (161 atoms): 1,567 s on 16 vCPUs (Intel Xeon).", "HSE06 single point with spin, and hyperfine couplings, in VASP (161 atoms): 3,555 s on 32 vCPUs (AMD EPYC)."]}